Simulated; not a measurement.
{"formula": "Ba2ZnBi2", "space_group": "Ibam", "property": "orbital make-up of the electronic states", "method": {"name": "r²SCAN+rVV10, with Löwdin's projections of the states", "program": "our DFT code", "known_error": "In our tests on 61 crystals, our DFT code and VASP agreed within 0.05 eV on a centre and 1 point on a share nine times in ten, but another choice of orbitals often changes a share by 10 to 60% of itself, and typically moves a centre by 0.1 eV, or by 0.3 for an early metal's d and 0.7 for a metal's p."}, "notes": ["Our DFT code projects the states on free atoms' orbitals, made orthogonal by Löwdin's method, and our own script averages over energy, so counts and shares are approximate.", "A shell's centre is the mean energy of the middle 80% of its filled states, over all its element's atoms, and its marks are the means around their 10% and 90% points. Its count includes its share of the bonds, so a formally empty shell has one too.", "In our tests against measurement (in arXiv:1505.05245 and arXiv:2007.11150), r²SCAN put the d states of Zn and Cd 1.6 to 3.2 eV too high.", "Energies are from the valence-band top, and states are counted down to −17 eV. A shell may have gaps between its marks, so its centre is a mean and needn't be a level. Weight in a distant band can pull a mark far out, and the centre too.", "The shares of the highest filled and the lowest empty state are means over any states that are degenerate with them. Those within 0.3 eV can differ, since a flatter band nearby can outweigh that state.", "The rest of the states lies in shells that aren't named, such as most elements' outer s, or in no orbital, as between the atoms. Most metals' empty p shells aren't projected on, so their neighbours' counts and shares take in part of that weight.", "The empty d shell of Ba is projected on for the shares, and not for the counts.", "The d shell of Ba is wide enough to take in part of the neighbours' states, so its weight in the filled states can be too high.", "These states are calculated without spin–orbit coupling, which would split Ba 5p and Bi 6p, and could mix or swap the make-up of the band edges.", "The remaining notes are on the crystal's structure and ground state.", "Without spin–orbit coupling, the gap in r²SCAN+rVV10 of a compound of Pb, Bi or Po can be far wider than the real one, as it is in PbTe and Bi₂Te₃.", "With spin–orbit coupling a gap in r²SCAN+rVV10 is usually too narrow, so it needn't be nearer the real one than the gap without."], "structure": {"cell": {"a": 7.298, "b": 14.372, "c": 7.096}, "sites": [["Ba", "8j", 0.2071, 0.3647, 0], ["Zn", "4a", 0, 0, 0.25], ["Bi", "8j", 0.2088, 0.1129, 0]], "relaxed_in": "r²SCAN+rVV10", "starting_structure": "a measured one from the Crystallography Open Database"}, "values": {"filled_shells": {"Ba 5p": {"electrons_per_atom": 6.0, "centre_eV": -13.89, "lower_mark_eV": -14.1, "upper_mark_eV": -13.6}, "Zn 3d": {"electrons_per_atom": 10.0, "centre_eV": -7.42, "lower_mark_eV": -7.5, "upper_mark_eV": -7.4}, "Bi 6s": {"electrons_per_atom": 1.8, "centre_eV": -10.36, "lower_mark_eV": -11.0, "upper_mark_eV": -8.7}, "Bi 6p": {"electrons_per_atom": 4.8, "centre_eV": -1.65, "lower_mark_eV": -3.9, "upper_mark_eV": -0.6}}, "shares_within_0.3_eV_of_the_valence_band_top_percent": {"Bi 6p": 84, "Ba 5d": 10, "Zn 3d": 1, "the rest": 4}, "shares_within_0.3_eV_of_the_conduction_band_bottom_percent": {"Ba 5d": 52, "Bi 6p": 28, "the rest": 20}, "shares_of_the_highest_filled_state_percent": {"Bi 6p": 93, "Ba 5d": 2, "Zn 3d": 1, "Bi 6s": 1, "the rest": 3}, "shares_of_the_lowest_empty_state_percent": {"Ba 5d": 57, "Bi 6p": 31, "the rest": 12}}, "ground_state": {"method": "r²SCAN+rVV10", "program": "our DFT code", "energy_above_hull_meV_per_atom": 0, "magnetic_order": "none"}, "notes_on_the_results": {"notes": ["The highest energy at which Ba 5p holds most of the states is −13.74 eV, and the next band begins 2.70 eV above that."]}, "run_times": {"this_property": ["Our DFT code, r²SCAN+rVV10 single point with density of states, 2 runs (10 atoms, 5×5×5 k-mesh, 9×9×9 k-mesh for the density of states): 27 to 55 s each on 16 vCPUs.", "Of these, the runs added for the analysis of the shells used 15 vCPU-minutes.", "Of these, the runs added for the analysis of the band edges used 7.2 vCPU-minutes."]}}